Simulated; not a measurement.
{"formula": "Ba2YNbO6", "space_group": "Pn-3", "property": "Bader charges", "method": {"name": "r²SCAN, with Bader's analysis of the density", "program": "our DFT code", "known_error": "In our tests on over 100 crystals, our DFT code's and VASP's mean charges of an element differed by 0.01 e in the median, and by about 0.3 e at most, in perchlorates, where our DFT code's match a calculation with all the electrons."}, "notes": ["A Bader charge is not an oxidation state: in a salt it's usually smaller, and in an alloy it also counts how the atoms share the space.", "Our own script averages the atoms' charges, and gives any maximum of the density on a bond between two like atoms of a non-metal or metalloid to those atoms.", "The remaining notes are on the crystal's structure and ground state.", "In a wide-gap oxide of Ti, V, Nb, Ta, Mo or W, the gap in r²SCAN is typically 0 to 15% below the measured edge of absorption, by our tests."], "values": {"mean_charges_e": {"Ba": 1.59, "Y": 2.21, "Nb": 2.87, "O": -1.38}, "mean_basin_volumes_Å3": {"Ba": 23.1, "Y": 11.8, "Nb": 8.7, "O": 14.1}}, "structure": {"origin_choice": 2, "cell": {"a": 8.46}, "sites": [["Ba", "2a", 0.25, 0.25, 0.25], ["Ba", "6d", 0.25, 0.75, 0.75], ["Y", "4b", 0, 0, 0], ["Nb", "4c", 0.5, 0.5, 0.5], ["O", "24h", 0.0038, 0.5039, 0.7642]], "relaxed_in": "r²SCAN", "starting_structure": "a calculated one from the Materials Project"}, "ground_state": {"method": "r²SCAN", "program": "our DFT code", "energy_above_hull_meV_per_atom": 0, "magnetic_order": "none"}, "notes_on_the_results": {"notes": ["The remaining notes are on the crystal's structure and ground state.", "The crystal's structure is within 0.1 Å of space group Fm-3m."]}, "run_times": {"this_property": ["Our DFT code, r²SCAN single point with Bader charges (40 atoms, 5×5×5 k-mesh): 16 s on 16 vCPUs (Intel Xeon)."]}}